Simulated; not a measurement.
{"formula": "Nb3NiAl3Ge2", "space_group": "P-62m", "property": "relaxed structure and formation energy", "method": {"name": "r²SCAN", "program": "dft", "known_error": "On alloys and other crystals with few anions or none in our tests, it missed measured formation enthalpies by 0.05 eV per atom and volumes by 1.5% on average. Its competing phases and elements may have used any of our builds. Put on one zero, their energies agreed within 0.13 meV per atom in nine of ten, but about one magnetic run in fifty ended in another state."}, "notes": ["A learned potential took the relaxation's first steps, and DFT finished it. No distortion of lower symmetry was looked for, except any that an order of spins or orbitals brings, so the crystal may be unstable against one.", "The hull is built from a list of measured and predicted phases of these elements, in the same method. Most of those were relaxed by a learned potential and then loosely by DFT, which in a few left the potential's cell as it was.", "In our tests the cohesive energies of 22 transition metals missed by 0.4 eV per atom on average, and a compound carries its elements' errors in proportion.", "The states at the Fermi level are averaged over about 0.1 eV.", "The formation energy is relative to bcc Nb, ferromagnetic fcc Ni, fcc Al and diamond Ge.", "Our list of phases has no other structure of this formula, so none was compared."], "structure": {"cell": {"a": 6.645, "c": 3.569}, "sites": [["Nb", "3f", 0.4002, 0, 0], ["Ni", "1a", 0, 0, 0], ["Al", "3g", 0.7565, 0, 0.5], ["Ge", "2d", "1/3", "2/3", 0.5]], "relaxed_in": "r²SCAN", "before_relaxation": {"source": "a calculated one from the Alexandria database", "space_group": "P-62m", "cell": {"a": 6.704, "c": 3.581}, "sites": [["Nb", "3f", 0.4006, 0, 0], ["Ni", "1a", 0, 0, 0], ["Al", "3g", 0.7559, 0, 0.5], ["Ge", "2d", "1/3", "2/3", 0.5]]}}, "values": {"formation_energy_eV_per_atom": -0.449, "energy_above_hull_meV_per_atom": 86, "cohesive_energy_eV_per_atom": 5.17, "band_gap_eV": 0.0, "states_at_fermi_level_per_eV_per_atom": 0.26, "unenhanced_sommerfeld_coefficient_mJ_per_K2_per_mol_of_atoms": 0.62, "density_g_per_cm3": 6.86, "volume_Å3_per_atom": 15.16, "magnetic_order": "none", "dimensions_of_bonding": 3, "is_polar": false, "nearest_neighbours_Å": {"Ni–Al": 2.41, "Al–Ge": 2.57, "Nb–Ni": 2.66}, "neighbours": {"Nb": "1 Ni at 2.66 Å, 4 Ge at 2.70 Å, 6 Al (4 at 2.93 and 2 at 2.96 Å) and 6 Nb (4 at 3.52 and 2 at 3.57 Å)", "Ni": "6 Al at 2.41 Å and 3 Nb at 2.66 Å", "Al": "2 Ni at 2.41 Å, 2 Ge at 2.57 Å, 2 Al at 2.80 Å and 6 Nb (4 at 2.93 and 2 at 2.96 Å)", "Ge": "3 Al at 2.57 Å and 6 Nb at 2.70 Å"}, "shortest_distances_of_other_pairs_Å": {"Ni–Ni": 3.57, "Ge–Ge": 3.57}, "lowest_mixture_of_other_formulas": [{"formula": "Nb5Ge3", "space_group": "I4/mcm", "share_of_atoms": 0.381, "formation_energy_eV_per_atom": -0.555, "structure_is_from": "Alexandria"}, {"formula": "Ni2Al3", "space_group": "P-3m1", "share_of_atoms": 0.278, "formation_energy_eV_per_atom": -0.64, "structure_is_from": "the Materials Project"}, {"formula": "NbAl3", "space_group": "I4/mmm", "share_of_atoms": 0.222, "formation_energy_eV_per_atom": -0.481, "structure_is_from": "the Materials Project"}, {"formula": "NbGe2", "space_group": "P6_222", "share_of_atoms": 0.119, "formation_energy_eV_per_atom": -0.329, "structure_is_from": "the Materials Project"}], "energy_above_that_mixture_meV_per_atom": 86}, "notes_on_the_results": {"notes": ["No lower state came from starting with parallel spins.", "It has no gap, as the valence and conduction bands overlap, by at least 0.63 eV."]}, "run_times": {"relaxation_and_ground_state": ["The learned potential PET-OMat, first guess at the structure, which DFT may not use (9 atoms): 12 s on 4 vCPUs (AMD EPYC).", "r²SCAN single point, 5 runs (9 atoms): from 6 s (270 k-points, light settings) to 26 s (896 k-points) on 4 vCPUs, summing to 72 s.", "r²SCAN relaxation (9 atoms, 360 k-points, 5 steps): 35 s on 4 vCPUs (Intel Xeon).", "r²SCAN single point with band energies, 3 runs (9 atoms, 396 k-points): from 13 s (bands at 148 k-points) to 18 s (bands at 35 k-points) on 4 vCPUs, summing to 47 s.", "r²SCAN single point with band energies (9 atoms, 396 k-points, bands at 470 k-points): 14 s on 16 vCPUs (AMD EPYC).", "Together these used 15 vCPU-minutes."]}}